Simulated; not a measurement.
{"formula": "Ca5Au4Ga", "space_group": "P4/mmm", "property": "relaxed structure and formation energy", "method": {"name": "r²SCAN", "program": "dft", "known_error": "On alloys and other crystals with few anions or none in our tests, it missed measured formation enthalpies by 0.05 eV per atom and volumes by 1.5% on average. Its competing phases and elements may have used any of our builds. Put on one zero, their energies agreed within 0.13 meV per atom in nine of ten, but about one magnetic run in fifty ended in another state."}, "notes": ["A learned potential took the relaxation's first steps, and DFT finished it. No distortion of lower symmetry was looked for, except any that an order of spins or orbitals brings, so the crystal may be unstable against one.", "The values with spin–orbit coupling rest on a further run, with no atom moved. All the others leave it out.", "The hull is built from a list of measured and predicted phases of these elements, in the same method. Most of those were relaxed by a learned potential and then loosely by DFT, which in a few left the potential's cell as it was.", "In our tests the cohesive energies of 22 transition metals missed by 0.4 eV per atom on average, and a compound carries its elements' errors in proportion.", "The states at the Fermi level are averaged over about 0.1 eV.", "A label such as Ca1 counts that element's sites, in the structure's order.", "The formation energy is relative to fcc Ca, fcc Au and α-Ga.", "Our list of phases has no other structure of this formula, so none was compared."], "structure": {"cell": {"a": 3.592, "c": 18.34}, "sites": [["Ca", "1a", 0, 0, 0], ["Ca", "2g", 0, 0, 0.198], ["Ca", "2g", 0, 0, 0.3961], ["Au", "2h", 0.5, 0.5, 0.0985], ["Au", "2h", 0.5, 0.5, 0.2982], ["Ga", "1d", 0.5, 0.5, 0.5]], "relaxed_in": "r²SCAN", "before_relaxation": {"source": "a calculated one from the Alexandria database", "space_group": "P4/mmm", "cell": {"a": 3.668, "c": 18.057}, "sites": [["Ca", "1a", 0, 0, 0], ["Ca", "2g", 0, 0, 0.1988], ["Ca", "2g", 0, 0, 0.3978], ["Au", "2h", 0.5, 0.5, 0.0995], ["Au", "2h", 0.5, 0.5, 0.2997], ["Ga", "1d", 0.5, 0.5, 0.5]]}}, "values": {"formation_energy_eV_per_atom": -0.747, "energy_above_hull_meV_per_atom": 42, "cohesive_energy_eV_per_atom": 3.44, "band_gap_eV": 0.0, "states_at_fermi_level_per_eV_per_atom": 0.58, "unenhanced_sommerfeld_coefficient_mJ_per_K2_per_mol_of_atoms": 1.38, "density_g_per_cm3": 7.43, "volume_Å3_per_atom": 23.66, "magnetic_order": "none", "formation_energy_with_spin_orbit_eV_per_atom": -0.75, "band_gap_with_spin_orbit_eV": 0.0, "states_at_fermi_level_with_spin_orbit_per_eV_per_atom": 0.6, "dimensions_of_bonding": 3, "is_polar": false, "nearest_neighbours_Å": {"Ca–Au": 3.11, "Ca–Ga": 3.17}, "neighbours": {"Ca1": "8 Au at 3.12 Å and 6 Ca (4 at 3.59 and 2 at 3.63 Å)", "Ca2": "8 Au at 3.13 Å and 6 Ca (4 at 3.59 and 2 at 3.63 Å)", "Ca3": "4 Au at 3.11 Å, 4 Ga at 3.17 Å and 5 Ca (4 at 3.59 and 1 at 3.63 Å)", "Au1": "8 Ca (4 at 3.12 and 4 at 3.13 Å) and 6 Au (4 at 3.59, 1 at 3.61 and 1 at 3.66 Å)", "Au2": "8 Ca (4 at 3.11 and 4 at 3.13 Å) and 5 Au (4 at 3.59 and 1 at 3.66 Å)", "Ga": "8 Ca at 3.17 Å"}, "shortest_distances_of_other_pairs_Å": {"Ga–Ga": 3.59, "Au–Ga": 3.7}, "lowest_mixture_of_other_formulas": [{"formula": "CaAu", "space_group": "P2_1/m", "share_of_atoms": 0.48, "formation_energy_eV_per_atom": -0.853, "structure_is_by_analogy": true}, {"formula": "Ca5Au4", "space_group": "P2_1/c", "share_of_atoms": 0.36, "formation_energy_eV_per_atom": -0.795, "structure_is_from": "the Materials Project"}, {"formula": "Ca3Ga5", "space_group": "Cmcm", "share_of_atoms": 0.16, "formation_energy_eV_per_atom": -0.588, "structure_is_from": "the Materials Project"}], "energy_above_that_mixture_meV_per_atom": 42}, "notes_on_the_results": {"notes": ["No lower state came from starting with parallel spins."]}, "run_times": {"relaxation_and_ground_state": ["The learned potential PET-MAD, first guess at the structure, which DFT may not use (10 atoms): 9 s on 4 vCPUs (AMD EPYC).", "r²SCAN single point, 5 runs (10 atoms): from 11 s (128 k-points, light settings) to 22 s (392 k-points) on 4 vCPUs (AMD EPYC), summing to 80 s.", "r²SCAN relaxation, 2 runs (10 atoms, 4 steps): 11 s (162 k-points) and 12 s (392 k-points) on 16 vCPUs (AMD EPYC).", "r²SCAN single point with band energies (10 atoms, 256 k-points, bands at 124 k-points): 14 s on 16 vCPUs (AMD EPYC).", "r²SCAN single point with density of states (10 atoms, 98 k-points, 784-point k-mesh for the density of states): 28 s on 4 vCPUs (AMD EPYC).", "r²SCAN+SOC single point with density of states (10 atoms, 98 k-points, 784-point k-mesh for the density of states): 30 s on 16 vCPUs (AMD EPYC).", "Together these used 26 vCPU-minutes."]}}